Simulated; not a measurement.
{"formula": "Ti3AuAl2", "space_group": "P4/mmm", "property": "Bader charges", "method": {"name": "r²SCAN, with Bader's analysis of the density", "program": "our DFT code", "known_error": "In our tests on over 100 crystals, our DFT code's and VASP's mean charges of an element differed by 0.01 e in the median, and by about 0.3 e at most, in perchlorates, where our DFT code's match a calculation with all the electrons."}, "notes": ["Sites are numbered by element in the order of the structure's list, and are given only where an element's atoms differ by 0.05 e or more.", "A Bader charge is not an oxidation state: in a salt it's usually smaller, and in an alloy it also counts how the atoms share the space.", "Our own script averages the atoms' charges, and gives any maximum of the density on a bond between two like atoms of a non-metal or metalloid to those atoms.", "Electrons between the atoms, as in an electride, count as an atom's unless the density has a maximum there.", "The values leave out spin–orbit coupling.", "The remaining notes are on the crystal's structure and ground state.", "r²SCAN can give a metal moments that are too large, or that the real one lacks, and can choose the wrong order."], "values": {"mean_charges_e": {"Ti": 0.95, "Au": -1.26, "Al": -0.8}, "charges_of_unlike_sites_e": {"Ti1": 0.76, "Ti2": 1.05}, "mean_basin_volumes_Å3": {"Ti": 12.4, "Au": 22.1, "Al": 19.5}}, "structure": {"cell": {"a": 2.847, "c": 12.128}, "sites": [["Ti", "1a", 0, 0, 0], ["Ti", "2g", 0, 0, 0.3317], ["Au", "1d", 0.5, 0.5, 0.5], ["Al", "2h", 0.5, 0.5, 0.1657]], "relaxed_in": "r²SCAN", "starting_structure": "a calculated one from the Alexandria database"}, "ground_state": {"method": "r²SCAN", "program": "our DFT code", "energy_above_hull_meV_per_atom": 55, "magnetic_order": "antiferromagnetic"}, "notes_on_the_results": {"notes": ["The remaining notes are on the crystal's structure and ground state.", "The crystal lies 55 meV per atom above another structure of this formula, one from OQMD in space group Cmmm."]}, "run_times": {"this_property": ["Our DFT code, r²SCAN single point with Bader charges, 2 runs (12 atoms, 576 k-points, spin-polarised): 37 to 60 s each on 16 vCPUs (Intel Xeon)."]}}